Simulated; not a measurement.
{"series": "SiCl3F* → SiCl2F* + Cl*, on the clean faces of conductors", "what_changes": "the face", "about": "These values are gathered from the members' own records, and the series may have further members that aren't given here. A pair of members is compared in the methods that have both. The methods disagree on it if two put it in opposite orders, each by more than any stated margin, and it's otherwise too close to tell if one is within that margin. Signs are counted likewise. A percentage is null where the mean size is within the margin. Agreement between methods doesn't show that they're right.", "quantities": [{"quantity": "the reaction's energy, in eV", "methods_and_checks": ["Plane-wave PAW DFT. rev-vdW-DF2 made the structures and vibrations, from starts that learned potentials proposed, and r²SCAN+rVV10, optB88-vdW and RPBE are single points on those structures. optB88-vdW is close kin to rev-vdW-DF2, so their agreement shows little, and RPBE has no dispersion, so it binds large fragments too weakly. A star marks what is adsorbed. Each fragment is alone in its cell on a clean face, where a film that grows is crowded and rough. Energies are electronic, with no zero-point energy unless they say so. Against 9 binding energies of H, O and small molecules on Ru, Rh and Ir, derived from measurements, the mean absolute error was 0.33 eV (29% of the mean size) in rev-vdW-DF2, 0.49 (43%) in r²SCAN+rVV10, 0.33 (29%) in optB88-vdW and 0.29 (25%) in RPBE. In rev-vdW-DF2, all of them were too strong. RPBE's error is mostly that of NH₃ and two alkanes, which it binds too weakly or not at all. In rev-vdW-DF2, 7 differences between them of over 0.2 eV (0.61 on average) were 25% off, and 100% had the right sign. So rev-vdW-DF2 missed our pass mark (0.2 eV and 25%, with differences under 50% off and 85% right in sign). Trends between faces are barely tested. No measured case had a halogen, a precursor or a large ligand, or was on Mo or a compound."], "members": [{"member": "C49-TiSi₂(021)", "note": "SiCl3F* is taken as it lands from the gas, with no full bond from its Si to the slab. A form with one may be much lower, and may be the one in which it lands on another face.", "rev-vdW-DF2": -1.14, "r²SCAN+rVV10": -1.24, "optB88-vdW": -1.08, "RPBE": -0.66}, {"member": "C54-TiSi₂(111)", "note": "SiCl3F* is taken as it lands from the gas, with no full bond from its Si to the slab. A form with one may be much lower, and may be the one in which it lands on another face.", "rev-vdW-DF2": -0.62, "r²SCAN+rVV10": -0.5, "optB88-vdW": -0.53, "RPBE": -0.2}, {"member": "C54-TiSi₂(131)", "note": "SiCl3F* is taken as it lands from the gas, with no full bond from its Si to the slab. A form with one may be much lower, and may be the one in which it lands on another face.", "rev-vdW-DF2": -2.46, "r²SCAN+rVV10": -2.32, "optB88-vdW": -2.42, "RPBE": -2.19}, {"member": "CoSi(100)", "note": "SiCl3F* is taken as it lands from the gas, with no full bond from its Si to the slab. A form with one may be much lower, and may be the one in which it lands on another face.", "rev-vdW-DF2": -1.16, "r²SCAN+rVV10": -1.15, "optB88-vdW": -1.1, "RPBE": -0.96}, {"member": "CoSi₂(110)", "note": "SiCl3F* is taken as it lands from the gas, with no full bond from its Si to the slab. A form with one may be much lower, and may be the one in which it lands on another face.", "rev-vdW-DF2": -0.91, "r²SCAN+rVV10": -1.02, "optB88-vdW": -0.8, "RPBE": -0.47}, {"member": "CoSi₂(111)", "note": "SiCl3F* is taken as it lands from the gas, with no full bond from its Si to the slab. A form with one may be much lower, and may be the one in which it lands on another face.", "rev-vdW-DF2": -0.8, "r²SCAN+rVV10": -0.98, "optB88-vdW": -0.66, "RPBE": -0.36}, {"member": "CsCl-type RuSi(110)", "note": "SiCl3F* is taken as it lands from the gas, with no full bond from its Si to the slab. A form with one may be much lower, and may be the one in which it lands on another face.", "rev-vdW-DF2": -1.0, "r²SCAN+rVV10": -0.95, "optB88-vdW": -0.87, "RPBE": -0.53}, {"member": "HfSi(210)", "note": "SiCl3F* is taken as it lands from the gas, with no full bond from its Si to the slab. A form with one may be much lower, and may be the one in which it lands on another face.", "rev-vdW-DF2": -2.15, "r²SCAN+rVV10": -2.03, "optB88-vdW": -2.16, "RPBE": -1.78}, {"member": "IrSi(011)", "note": "SiCl3F* is taken as it lands from the gas, with no full bond from its Si to the slab. A form with one may be much lower, and may be the one in which it lands on another face.", "rev-vdW-DF2": -1.66, "r²SCAN+rVV10": -1.89, "optB88-vdW": -1.51, "RPBE": -1.34}, {"member": "MnP-type RhSi(011)", "note": "SiCl3F* is taken as it lands from the gas, with no full bond from its Si to the slab. A form with one may be much lower, and may be the one in which it lands on another face.", "rev-vdW-DF2": -1.3, "r²SCAN+rVV10": -1.38, "optB88-vdW": -1.26, "RPBE": -0.91}, {"member": "Mo₃Si(110)", "note": "SiCl3F* is taken as it lands from the gas, with no full bond from its Si to the slab. A form with one may be much lower, and may be the one in which it lands on another face.", "rev-vdW-DF2": -1.11, "r²SCAN+rVV10": -0.95, "optB88-vdW": -1.04, "RPBE": -0.73}, {"member": "Mo₅Si₃(110)", "note": "SiCl3F* is taken as it lands from the gas, with no full bond from its Si to the slab. A form with one may be much lower, and may be the one in which it lands on another face.", "rev-vdW-DF2": -1.52, "r²SCAN+rVV10": -1.47, "optB88-vdW": -1.45, "RPBE": -0.84}, {"member": "NbSi₂(10-12)", "note": "SiCl3F* is taken as it lands from the gas, with no full bond from its Si to the slab. A form with one may be much lower, and may be the one in which it lands on another face.", "rev-vdW-DF2": -1.1, "r²SCAN+rVV10": -1.03, "optB88-vdW": -0.97, "RPBE": -0.54}, {"member": "NiSi(010)", "note": "SiCl3F* is taken as it lands from the gas, with no full bond from its Si to the slab. A form with one may be much lower, and may be the one in which it lands on another face.", "rev-vdW-DF2": -1.14, "r²SCAN+rVV10": -1.34, "optB88-vdW": -1.09, "RPBE": -0.73}, {"member": "NiSi(111)", "note": "SiCl3F* is taken as it lands from the gas, with no full bond from its Si to the slab. A form with one may be much lower, and may be the one in which it lands on another face.", "rev-vdW-DF2": -1.43, "r²SCAN+rVV10": -1.57, "optB88-vdW": -1.42, "RPBE": -1.25}, {"member": "NiSi₂(111)", "note": "SiCl3F* is taken as it lands from the gas, with no full bond from its Si to the slab. A form with one may be much lower, and may be the one in which it lands on another face.", "rev-vdW-DF2": -0.92, "r²SCAN+rVV10": -1.02, "optB88-vdW": -0.93, "RPBE": -0.76}, {"member": "PtSi(011)", "note": "SiCl3F* is taken as it lands from the gas, with no full bond from its Si to the slab. A form with one may be much lower, and may be the one in which it lands on another face.", "rev-vdW-DF2": -1.38, "r²SCAN+rVV10": -1.62, "optB88-vdW": -1.34, "RPBE": -1.31}, {"member": "TaSi₂(10-12)", "note": "SiCl3F* is taken as it lands from the gas, with no full bond from its Si to the slab. A form with one may be much lower, and may be the one in which it lands on another face.", "rev-vdW-DF2": -0.97, "r²SCAN+rVV10": -0.98, "optB88-vdW": -0.88, "RPBE": -0.54}, {"member": "Ti₅Si₃(0001)", "note": "SiCl3F* has no spin in r²SCAN+rVV10, which would make the slab a stronger magnet. Its energy includes rev-vdW-DF2's change with spin less the clean slab's, of -0.01 eV. SiCl3F* had the program's warning on its electronic state: unconfirmed state. Cl* has no spin in r²SCAN+rVV10, which would make the slab a stronger magnet. Its energy includes rev-vdW-DF2's change with spin less the clean slab's, of -0.03 eV. Cl* had the program's warning on its electronic state: unconfirmed state. SiCl2F* has no spin in r²SCAN+rVV10, which would make the slab a stronger magnet. Its energy includes rev-vdW-DF2's change with spin less the clean slab's, of -0.01 eV. SiCl2F* had the program's warning on its electronic state: unconfirmed state.", "rev-vdW-DF2": -2.01, "r²SCAN+rVV10": -2.12, "optB88-vdW": -1.97, "RPBE": -1.88}, {"member": "ZrSi₂(021)", "note": "SiCl3F* is taken as it lands from the gas, with no full bond from its Si to the slab. A form with one may be much lower, and may be the one in which it lands on another face.", "rev-vdW-DF2": -1.59, "r²SCAN+rVV10": -1.67, "optB88-vdW": -1.5, "RPBE": -1.06}, {"member": "hexagonal MoSi₂(10-11)", "note": "SiCl3F* is taken as it lands from the gas, with no full bond from its Si to the slab. A form with one may be much lower, and may be the one in which it lands on another face.", "rev-vdW-DF2": -0.86, "r²SCAN+rVV10": -0.91, "optB88-vdW": -0.77, "RPBE": -0.25}, {"member": "tetragonal MoSi₂(110)", "rev-vdW-DF2": -0.37, "r²SCAN+rVV10": -0.34, "optB88-vdW": -0.36, "RPBE": -0.41}, {"member": "tetragonal MoSi₂(112)", "note": "SiCl3F* is taken as it lands from the gas, with no full bond from its Si to the slab. A form with one may be much lower, and may be the one in which it lands on another face.", "rev-vdW-DF2": -1.34, "r²SCAN+rVV10": -1.42, "optB88-vdW": -1.34, "RPBE": -1.28}, {"member": "tetragonal WSi₂(112)", "note": "SiCl3F* is taken as it lands from the gas, with no full bond from its Si to the slab. A form with one may be much lower, and may be the one in which it lands on another face.", "rev-vdW-DF2": -1.4, "r²SCAN+rVV10": -1.51, "optB88-vdW": -1.39, "RPBE": -1.37}, {"member": "δ-Ni₂Si(100)", "note": "SiCl3F* is taken as it lands from the gas, with no full bond from its Si to the slab. A form with one may be much lower, and may be the one in which it lands on another face.", "rev-vdW-DF2": -1.07, "r²SCAN+rVV10": -1.01, "optB88-vdW": -1.03, "RPBE": -0.97}], "agreement": {"margin": 0.05, "all methods but RPBE": {"on_each_member's_sign": {"agree": 25, "disagree": 0}, "on_each_pair's_order": {"agree": 246, "disagree": 9, "too_close_to_tell": 45}}, "all methods": {"on_each_member's_sign": {"agree": 25, "disagree": 0}, "on_each_pair's_order": {"agree": 226, "disagree": 31, "too_close_to_tell": 43}}, "r²SCAN+rVV10 against rev-vdW-DF2": {"on_each_member's_sign": {"agree": 25, "disagree": 0}, "on_each_pair's_order": {"agree": 250, "disagree": 8, "too_close_to_tell": 42}, "mean_difference": -0.0404, "mean_absolute_difference_as_percent_of_the_mean_size": 8.4, "mean_absolute_difference_in_changes_between_members_as_percent_of_their_mean_size": 26.2}, "optB88-vdW against rev-vdW-DF2": {"on_each_member's_sign": {"agree": 25, "disagree": 0}, "on_each_pair's_order": {"agree": 273, "disagree": 1, "too_close_to_tell": 26}, "mean_difference": 0.0616, "mean_absolute_difference_as_percent_of_the_mean_size": 5.0, "mean_absolute_difference_in_changes_between_members_as_percent_of_their_mean_size": 10.5}, "RPBE against rev-vdW-DF2": {"on_each_member's_sign": {"agree": 25, "disagree": 0}, "on_each_pair's_order": {"agree": 248, "disagree": 21, "too_close_to_tell": 31}, "mean_difference": 0.324, "mean_absolute_difference_as_percent_of_the_mean_size": 26.0, "mean_absolute_difference_in_changes_between_members_as_percent_of_their_mean_size": 43.8}}}, {"quantity": "the barrier, as the rise from the reactants to the highest of them, the top and the products, in eV", "methods_and_checks": ["Plane-wave PAW DFT. rev-vdW-DF2 made the structures and vibrations, from starts that learned potentials proposed, and r²SCAN+rVV10, optB88-vdW and RPBE are single points on those structures. optB88-vdW is close kin to rev-vdW-DF2, so their agreement shows little, and RPBE has no dispersion, so it binds large fragments too weakly. A star marks what is adsorbed. Each fragment is alone in its cell on a clean face, where a film that grows is crowded and rough. Energies are electronic, with no zero-point energy unless they say so. Against 15 barriers of small molecules on Ru, Rh, Ir and NiAl, derived from measurements (three are those of functionals that match molecular beams, one of them RPBE), the mean absolute error was 0.41 eV (46% of the mean size) in rev-vdW-DF2, 0.50 (55%) in r²SCAN+rVV10, 0.35 (39%) in optB88-vdW and 0.16 (18%) in RPBE. On average rev-vdW-DF2 put the 7 from the gas 0.56 eV (77%) too low, the 5 splittings on the surface 0.29 eV (31%) too low and the 3 recombinations 0.28 eV (22%) too high. In rev-vdW-DF2, 29 differences between them of over 0.2 eV (0.87 on average) were 58% off, and 86% had the right sign. So rev-vdW-DF2 missed our pass mark (0.2 eV and 25%, with differences under 50% off and 85% right in sign). RPBE met it. Trends between faces are barely tested. No measured case had a halogen, a precursor or a large ligand, or was on Mo or a silicide."], "members": [{"member": "C49-TiSi₂(021)", "note": "The saddle's mode hardly changes the reacting Si–Cl distance, so it's mainly another motion, such as a turn, a slide or an approach to the slab. SiCl3F* is taken as it lands from the gas, with no full bond from its Si to the slab. A form with one may be much lower, and may be the one in which it lands on another face.", "rev-vdW-DF2": 0.52, "r²SCAN+rVV10": 0.58, "optB88-vdW": 0.54, "RPBE": 0.87}, {"member": "C54-TiSi₂(111)", "note": "SiCl3F* is taken as it lands from the gas, with no full bond from its Si to the slab. A form with one may be much lower, and may be the one in which it lands on another face.", "rev-vdW-DF2": 0.7, "r²SCAN+rVV10": 0.83, "optB88-vdW": 0.76, "RPBE": 0.91}, {"member": "C54-TiSi₂(131)", "note": "SiCl3F* is taken as it lands from the gas, with no full bond from its Si to the slab. A form with one may be much lower, and may be the one in which it lands on another face.", "rev-vdW-DF2": 0.26, "r²SCAN+rVV10": 0.32, "optB88-vdW": 0.26, "RPBE": 0.28}, {"member": "CoSi(100)", "note": "The reactants are still whole on both sides of this saddle, so it only changes how they're bound. SiCl3F* is taken as it lands from the gas, with no full bond from its Si to the slab. A form with one may be much lower, and may be the one in which it lands on another face.", "rev-vdW-DF2": 0.31, "r²SCAN+rVV10": 0.34, "optB88-vdW": 0.36, "RPBE": 0.56}, {"member": "CoSi₂(110)", "note": "SiCl3F* is taken as it lands from the gas, with no full bond from its Si to the slab. A form with one may be much lower, and may be the one in which it lands on another face.", "rev-vdW-DF2": 0.47, "r²SCAN+rVV10": 0.53, "optB88-vdW": 0.53, "RPBE": 0.76}, {"member": "CoSi₂(111)", "note": "SiCl3F* is taken as it lands from the gas, with no full bond from its Si to the slab. A form with one may be much lower, and may be the one in which it lands on another face.", "rev-vdW-DF2": 1.07, "r²SCAN+rVV10": 1.04, "optB88-vdW": 1.16, "RPBE": 1.34}, {"member": "CsCl-type RuSi(110)", "note": "SiCl3F* is taken as it lands from the gas, with no full bond from its Si to the slab. A form with one may be much lower, and may be the one in which it lands on another face.", "rev-vdW-DF2": 0.61, "r²SCAN+rVV10": 0.65, "optB88-vdW": 0.7, "RPBE": 1.07}, {"member": "HfSi(210)", "note": "The saddle's mode hardly changes the reacting Si–Cl distance, so it's mainly another motion, such as a turn, a slide or an approach to the slab. SiCl3F* is taken as it lands from the gas, with no full bond from its Si to the slab. A form with one may be much lower, and may be the one in which it lands on another face.", "rev-vdW-DF2": 0.18, "r²SCAN+rVV10": 0.24, "optB88-vdW": 0.2, "RPBE": 0.38}, {"member": "IrSi(011)", "note": "SiCl3F* is taken as it lands from the gas, with no full bond from its Si to the slab. A form with one may be much lower, and may be the one in which it lands on another face.", "rev-vdW-DF2": 0.74, "r²SCAN+rVV10": 0.72, "optB88-vdW": 0.87, "RPBE": 1.09}, {"member": "MnP-type RhSi(011)", "note": "Further bonds part past its top. SiCl3F* is taken as it lands from the gas, with no full bond from its Si to the slab. A form with one may be much lower, and may be the one in which it lands on another face.", "rev-vdW-DF2": 0.82, "r²SCAN+rVV10": 0.87, "optB88-vdW": 0.87, "RPBE": 1.1}, {"member": "Mo₃Si(110)", "note": "The reactants are still whole on both sides of this saddle, so it only changes how they're bound. SiCl3F* is taken as it lands from the gas, with no full bond from its Si to the slab. A form with one may be much lower, and may be the one in which it lands on another face.", "rev-vdW-DF2": 0.21, "r²SCAN+rVV10": 0.27, "optB88-vdW": 0.28, "RPBE": 0.57}, {"member": "Mo₅Si₃(110)", "note": "SiCl3F* is taken as it lands from the gas, with no full bond from its Si to the slab. A form with one may be much lower, and may be the one in which it lands on another face.", "rev-vdW-DF2": 0.58, "r²SCAN+rVV10": 0.68, "optB88-vdW": 0.63, "RPBE": 0.83}, {"member": "NbSi₂(10-12)", "note": "SiCl3F* is taken as it lands from the gas, with no full bond from its Si to the slab. A form with one may be much lower, and may be the one in which it lands on another face.", "rev-vdW-DF2": 0.52, "r²SCAN+rVV10": 0.59, "optB88-vdW": 0.57, "RPBE": 0.74}, {"member": "NiSi(010)", "note": "SiCl3F* is taken as it lands from the gas, with no full bond from its Si to the slab. A form with one may be much lower, and may be the one in which it lands on another face.", "rev-vdW-DF2": 0.6, "r²SCAN+rVV10": 0.62, "optB88-vdW": 0.64, "RPBE": 0.9}, {"member": "NiSi(111)", "note": "SiCl3F* is taken as it lands from the gas, with no full bond from its Si to the slab. A form with one may be much lower, and may be the one in which it lands on another face.", "rev-vdW-DF2": 0.56, "r²SCAN+rVV10": 0.63, "optB88-vdW": 0.59, "RPBE": 0.75}, {"member": "NiSi₂(111)", "note": "SiCl3F* is taken as it lands from the gas, with no full bond from its Si to the slab. A form with one may be much lower, and may be the one in which it lands on another face.", "rev-vdW-DF2": 0.74, "r²SCAN+rVV10": 0.87, "optB88-vdW": 0.74, "RPBE": 1.02}, {"member": "PtSi(011)", "note": "SiCl3F* is taken as it lands from the gas, with no full bond from its Si to the slab. A form with one may be much lower, and may be the one in which it lands on another face.", "rev-vdW-DF2": 0.42, "r²SCAN+rVV10": 0.44, "optB88-vdW": 0.44, "RPBE": 0.66}, {"member": "TaSi₂(10-12)", "note": "SiCl3F* is taken as it lands from the gas, with no full bond from its Si to the slab. A form with one may be much lower, and may be the one in which it lands on another face.", "rev-vdW-DF2": 0.57, "r²SCAN+rVV10": 0.63, "optB88-vdW": 0.62, "RPBE": 0.76}, {"member": "Ti₅Si₃(0001)", "note": "SiCl3F* has no spin in r²SCAN+rVV10, which would make the slab a stronger magnet. Its energy includes rev-vdW-DF2's change with spin less the clean slab's, of -0.01 eV. SiCl3F* had the program's warning on its electronic state: unconfirmed state. Cl* has no spin in r²SCAN+rVV10, which would make the slab a stronger magnet. Its energy includes rev-vdW-DF2's change with spin less the clean slab's, of -0.03 eV. Cl* had the program's warning on its electronic state: unconfirmed state. SiCl2F* has no spin in r²SCAN+rVV10, which would make the slab a stronger magnet. Its energy includes rev-vdW-DF2's change with spin less the clean slab's, of -0.01 eV. SiCl2F* had the program's warning on its electronic state: unconfirmed state. The top has no spin in r²SCAN+rVV10, which would make the slab a stronger magnet. Its energy includes rev-vdW-DF2's change with spin less the clean slab's, of -0.01 eV. The top had the program's warning on its electronic state: unconfirmed state. ", "rev-vdW-DF2": 0.01, "r²SCAN+rVV10": 0.02, "optB88-vdW": 0.0, "RPBE": 0.0}, {"member": "ZrSi₂(021)", "note": "The reactants are still whole on both sides of this saddle, so it only changes how they're bound. SiCl3F* is taken as it lands from the gas, with no full bond from its Si to the slab. A form with one may be much lower, and may be the one in which it lands on another face.", "rev-vdW-DF2": 0.24, "r²SCAN+rVV10": 0.29, "optB88-vdW": 0.27, "RPBE": 0.64}, {"member": "hexagonal MoSi₂(10-11)", "note": "SiCl3F* is taken as it lands from the gas, with no full bond from its Si to the slab. A form with one may be much lower, and may be the one in which it lands on another face.", "rev-vdW-DF2": 0.81, "r²SCAN+rVV10": 0.91, "optB88-vdW": 0.87, "RPBE": 1.01}, {"member": "tetragonal MoSi₂(110)", "note": "On a rigid slab the saddle has no imaginary mode, so its lowest one is left out of the rates. ", "rev-vdW-DF2": 0.39, "r²SCAN+rVV10": 0.47, "optB88-vdW": 0.42, "RPBE": 0.38}, {"member": "tetragonal MoSi₂(112)", "note": "SiCl3F* is taken as it lands from the gas, with no full bond from its Si to the slab. A form with one may be much lower, and may be the one in which it lands on another face.", "rev-vdW-DF2": 0.59, "r²SCAN+rVV10": 0.71, "optB88-vdW": 0.59, "RPBE": 0.77}, {"member": "tetragonal WSi₂(112)", "note": "The saddle's mode hardly changes the reacting Si–Cl distance, so it's mainly another motion, such as a turn, a slide or an approach to the slab. SiCl3F* is taken as it lands from the gas, with no full bond from its Si to the slab. A form with one may be much lower, and may be the one in which it lands on another face.", "rev-vdW-DF2": 0.33, "r²SCAN+rVV10": 0.43, "optB88-vdW": 0.33, "RPBE": 0.64}, {"member": "δ-Ni₂Si(100)", "note": "SiCl3F* is taken as it lands from the gas, with no full bond from its Si to the slab. A form with one may be much lower, and may be the one in which it lands on another face.", "rev-vdW-DF2": 0.34, "r²SCAN+rVV10": 0.38, "optB88-vdW": 0.39, "RPBE": 0.42}], "agreement": {"margin": 0.05, "all methods but RPBE": {"on_each_member's_sign": {"agree": 24, "disagree": 0, "too_close_to_tell": 1}, "on_each_pair's_order": {"agree": 245, "disagree": 3, "too_close_to_tell": 52}}, "all methods": {"on_each_member's_sign": {"agree": 24, "disagree": 0, "too_close_to_tell": 1}, "on_each_pair's_order": {"agree": 224, "disagree": 19, "too_close_to_tell": 57}}, "r²SCAN+rVV10 against rev-vdW-DF2": {"on_each_member's_sign": {"agree": 24, "disagree": 0, "too_close_to_tell": 1}, "on_each_pair's_order": {"agree": 252, "disagree": 0, "too_close_to_tell": 48}, "mean_difference": 0.0588, "mean_absolute_difference_as_percent_of_the_mean_size": 12.5, "mean_absolute_difference_in_changes_between_members_as_percent_of_their_mean_size": 17.0}, "optB88-vdW against rev-vdW-DF2": {"on_each_member's_sign": {"agree": 24, "disagree": 0, "too_close_to_tell": 1}, "on_each_pair's_order": {"agree": 256, "disagree": 0, "too_close_to_tell": 44}, "mean_difference": 0.0416, "mean_absolute_difference_as_percent_of_the_mean_size": 8.4, "mean_absolute_difference_in_changes_between_members_as_percent_of_their_mean_size": 13.4}, "RPBE against rev-vdW-DF2": {"on_each_member's_sign": {"agree": 24, "disagree": 0, "too_close_to_tell": 1}, "on_each_pair's_order": {"agree": 232, "disagree": 12, "too_close_to_tell": 56}, "mean_difference": 0.234, "mean_absolute_difference_as_percent_of_the_mean_size": 46.9, "mean_absolute_difference_in_changes_between_members_as_percent_of_their_mean_size": 48.2}}}]}